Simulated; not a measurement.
{"formula": "FeSb(PO4)2", "space_group": "P2_1/m", "property": "electric field gradients and quadrupole couplings", "method": {"name": "r²SCAN+U+rVV10 (U = 2.5 eV on Fe)", "program": "dft", "known_error": "In our tests on 74 crystals, none a known magnet or with a U, 83 quadrupole couplings lay typically 10% from the measured ones, but small ones can be far off, and in four salts with nearly degenerate d orbitals Fe's Mössbauer splittings were mostly 1.6 to 3 times too large."}, "notes": ["The gradients are for atoms at rest. Vzz is the tensor's principal value of largest size. A coupling is the size of eQVzz/h, for the isotope's tabulated quadrupole moment Q (Stone, IAEA, INDC(NDS)-0833, 2021). A site's number counts its element's sites in the structure's order.", "Spin–orbit coupling is left out, which can move the gradients at and beside Sb. In our tests it moved some heavy elements' by next to nothing, and Bi's in Bi₂Se₃ by over half.", "The gradients are those of the magnetic state, whose order, uneven filling of the orbitals or slight distortion can give a site a gradient or an asymmetry that the structure's symmetry forbids. Where it makes a site's atoms differ, the largest is given. An NQR line leaves out the hyperfine field of that order, which would split it.", "The remaining notes are on the crystal's structure and ground state.", "In our tests on oxides, the gap in r²SCAN with a U missed measured ones by 0.5 eV on average, and was about as often too wide as too narrow.", "r²SCAN+U+rVV10 can choose the wrong magnetic order, or give one to a crystal that really has none."], "caution": "Some of these results are doubtful; see the notes after them.", "structure": {"cell": {"a": 4.86, "b": 6.319, "c": 9.874, "beta": 99.29}, "sites": [["Fe", "2e", 0.1522, 0.25, 0.2087], ["Sb", "2e", 0.2713, 0.25, 0.6723], ["P", "2e", 0.7583, 0.25, 0.3966], ["P", "2e", 0.854, 0.25, 0.8918], ["O", "2e", 0.1538, 0.25, 0.8553], ["O", "2e", 0.442, 0.25, 0.3724], ["O", "2e", 0.8603, 0.25, 0.5501], ["O", "2e", 0.8852, 0.25, 0.0479], ["O", "4f", 0.1166, 0.5678, 0.6798], ["O", "4f", 0.3025, 0.55, 0.1694]], "relaxed_in": "r²SCAN+U+rVV10 (U = 2.5 eV on Fe)", "starting_structure": "a calculated one from the Materials Project"}, "values": {"sites": {"Fe": {"Vzz_1e21_V_per_m2": 9.59, "asymmetry": 0.88}, "Sb": {"Vzz_1e21_V_per_m2": -33.7, "asymmetry": 0.26, "Vzz_axis": "at 27° to its shortest bond (to O)", "isotope": "121Sb", "quadrupole_coupling_size_MHz": 442, "highest_NQR_line_MHz": 131}, "P1": {"Vzz_1e21_V_per_m2": 1.94, "asymmetry": 0.81}, "P2": {"Vzz_1e21_V_per_m2": 2.14, "asymmetry": 0.08}, "O1": {"Vzz_1e21_V_per_m2": 11.5, "asymmetry": 0.7, "isotope": "17O", "quadrupole_coupling_size_MHz": 7.13, "highest_NQR_line_MHz": 1.98}, "O2": {"Vzz_1e21_V_per_m2": 8.97, "asymmetry": 0.18, "isotope": "17O", "quadrupole_coupling_size_MHz": 5.55, "highest_NQR_line_MHz": 1.65}, "O3": {"Vzz_1e21_V_per_m2": 10.1, "asymmetry": 0.38, "isotope": "17O", "quadrupole_coupling_size_MHz": 6.24, "highest_NQR_line_MHz": 1.82}, "O4": {"Vzz_1e21_V_per_m2": 9.67, "asymmetry": 0.26, "isotope": "17O", "quadrupole_coupling_size_MHz": 5.99, "highest_NQR_line_MHz": 1.77}, "O5": {"Vzz_1e21_V_per_m2": -9.05, "asymmetry": 0.58, "isotope": "17O", "quadrupole_coupling_size_MHz": 5.6, "highest_NQR_line_MHz": 1.59}, "O6": {"Vzz_1e21_V_per_m2": 9.46, "asymmetry": 0.52, "isotope": "17O", "quadrupole_coupling_size_MHz": 5.85, "highest_NQR_line_MHz": 1.68}}}, "ground_state": {"method": "r²SCAN+U+rVV10", "program": "dft", "energy_above_hull_meV_per_atom": 44, "magnetic_order": "antiferromagnetic"}, "notes_on_the_results": {"notes": ["By Löwdin's projections, Sb's p orbital along the axis of Vzz holds 0.72 electrons, and the two across it 0.48 each on average. These counts move charge from anions to cations, so they compare only between sites with like neighbours, and to about 0.03 electron. In our tests such counts followed large changes of a gradient, but not always those of about 10%.", "Where the asymmetry is near 1, Vzz's sign and axis say little.", "The remaining notes are on the crystal's structure and ground state.", "The crystal's relaxation moved far from the starting structure.", "The crystal's strongest bonds, judged by their lengths, formed layers before its relaxation, and now form a three-dimensional network."]}, "run_times": {"this_property": ["r²SCAN+U+rVV10 single point with electric field gradients (48 atoms, 72 k-points, spin-polarised): 68 s on 16 vCPUs (AMD EPYC).", "r²SCAN+U+rVV10 single point (48 atoms, 72 k-points, spin-polarised): 99 s on 16 vCPUs (AMD EPYC).", "Together these used 45 vCPU-minutes."]}}